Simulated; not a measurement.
{"property": "migration barrier, by several methods", "host": "GeO2", "host_structure": "rutile", "defect": "interstitial F", "charge": -1, "unpaired_electrons": 0, "definition": "The highest point of the lowest path that was found on which the guest can travel without end in at least one direction, counted from the defect's lowest form (a form is a relaxed local minimum), at a fixed charge and spin. As for diffusion in equilibrium, the path needn't pass through that form, though a guest that starts there has to get out of it first. The guest may take a host atom's site while that atom stays beside it (within 3.3 Å for the lowest form, unless the path has a lower one, and about 4.7 Å on the way, or 0.3 Å more in the larger cell). It leaves out the energy to form the defect, and any trapping at others. That path is r²SCAN's, for travel along [0 0 1]. A rough first look in r²SCAN tried the charges +1 and −1. This one was taken as the lowest of those over part of the gap. It needn't be the stable one at a given Fermi level.", "in_every_method": "The structures are r²SCAN's, in fixed supercells on the host's r²SCAN lattice, and the other methods' values are at those. A method shares the doubts of those that it builds on. There is no zero-point, thermal or spin–orbit term, and the two functionals have no added dispersion term. The values are for supercells with no spin polarisation, and a state with opposite moments on two parts of the defect can be lower. A charged cell has a uniform background, and no correction, which would nearly cancel in a barrier.", "check_against_measurements": "The only measured barriers of interstitials in oxides were of H, Li and He in TiO₂, SnO₂ and In₂O₃. The methods agreed far better with each other than with those. The search can miss a lower form or path, which no later method would mend, and a measured barrier can include trapping or be along a harder direction.", "methods": [{"method": "r²SCAN", "program": "dft", "how": "Plane-wave PAW DFT, on the host's r²SCAN lattice, with the supercell fixed and all atoms free. Forms were relaxed from many starts and joined by climbing-image elastic bands, in r²SCAN at 420 eV, in 96 sites with one mean-value k-point. The search then went on from its low forms and hops in 288 sites with one mean-value k-point. In all it took 54 relaxations and 43 bands in r²SCAN. r²SCAN's barrier is from single points on the deciding structures, at 520 eV with 2×2×2 k-points. Those runs were made earlier, and aren't among the times below.", "known_error": "It missed 5 measured barriers in oxides by 0.42 eV on average (at worst 1.16 too low).", "barrier_eV": 0.1}, {"method": "HSE06", "program": "dft", "how": "r²SCAN's value, plus the change from r²SCAN to HSE06 in self-consistent single points, in 96 sites at 520 eV with one mean-value k-point.", "known_error": "It missed 5 measured barriers in oxides by 0.44 eV on average (at worst 1.17 too low).", "barrier_eV": 0.07}, {"method": "RPA+ on r²SCAN's orbitals", "program": "dft", "how": "r²SCAN's value, plus the change from r²SCAN to exact exchange with random-phase correlation and a local short-range correction, evaluated once on r²SCAN's orbitals. That is for the whole cell of 96 sites at 500 eV, without the cores' correlation, at the one k-point (½, ½, 0).", "known_error": "It missed 5 measured barriers in oxides by 0.47 eV on average (at worst 1.16 too low). Another k-point moved its change by up to 0.24 eV in a test with a small gap, and by 0.03 or less in four others.", "barrier_eV": 0.07, "each_run_with_its_scf": ["27.5 minutes on 32 vCPUs, with 27 GiB", "25.8 minutes on 32 vCPUs, with 27 GiB"]}, {"method": "RPA+ on HSE06's orbitals", "program": "dft", "how": "HSE06's value, plus the change from HSE06 to exact exchange with random-phase correlation and a local short-range correction, evaluated once on HSE06's orbitals. That is for the whole cell of 96 sites at 500 eV, without the cores' correlation, at the one k-point (½, ½, 0).", "known_error": "It missed 5 measured barriers in oxides by 0.47 eV on average (at worst 1.16 too low). Other k-points moved its change by up to 0.05 eV in five hops in Si and Ge.", "barrier_eV": 0.07, "each_run_with_its_scf": ["33.4 minutes on 32 vCPUs, with 39 GiB", "34.9 minutes on 32 vCPUs, with 39 GiB"]}, {"method": "CCSD(T) embedded in RPA+", "program": "dft", "how": "The value in RPA+ on HSE06's orbitals, plus the change when coupled cluster with singles, doubles and perturbative triples replaces it for 42 electrons on and around 1 F, 1 Ge and 3 O, in the same cell and at the same k-point. It keeps about 8 to 11 virtual natural orbitals for each occupied one, with an MP2 correction for more. The rest of the crystal stays in RPA+.", "known_error": "It missed 5 measured barriers in oxides by 0.46 eV on average (at worst 1.13 too low). A larger region or more virtual orbitals moved it by up to 0.03 eV in five simple closed-shell hops.", "barrier_eV": 0.08, "each_run_with_its_scf_and_rpa": ["70.8 minutes on 32 vCPUs, with 39 GiB", "67.2 minutes on 32 vCPUs, with 39 GiB"]}], "warnings_in_those_runs": {"correlation_precision": "With these settings, the correlated method runs partly below double precision."}, "structures": {"about": "r²SCAN's places in the smaller cell, in Å, of the atoms near the change, at the minimum and then at the saddle, where like atoms are paired by nearness. The saddle needn't lie beside the minimum, so the arrows needn't show a single hop, and an atom's periodic image may be nearer to the guest than the place that is shown. A star marks CCSD(T)'s region.", "unit_cell_ang": [[4.41, 0.0, 0.0], [0.0, 4.41, 0.0], [0.0, 0.0, 2.87]], "supercell_ang": [[0.0, 8.821, 5.74], [8.821, 0.0, -5.74], [0.0, 8.821, -5.74]], "atoms": ["F* 0.00 0.00 0.00 → -0.01 -0.03 -0.62", "Ge* 0.07 -1.83 -0.56 → 0.06 -1.85 -0.62", "O* 1.81 -0.83 -0.69 → 1.91 -0.87 -0.62", "O* -1.14 -1.46 0.98 → -0.96 -1.25 0.94", "O* -1.53 1.37 -0.66 → -1.57 1.40 -0.62", "O -0.78 -1.06 -2.06 → -0.96 -1.25 -2.17", "Ge -2.07 0.22 0.80 → -2.13 0.28 0.82", "O 1.08 1.77 0.83 → 0.98 1.63 0.82", "O 0.93 1.56 -2.03 → 0.98 1.63 -2.05", "Ge 2.30 0.24 0.78 → 2.34 0.23 0.80", "Ge 0.07 2.45 -0.61 → 0.06 2.44 -0.62", "Ge -2.14 0.31 -2.06 → -2.13 0.28 -2.05", "O 1.39 -0.58 2.22 → 1.43 -0.60 2.24", "Ge 2.35 0.24 -2.06 → 2.34 0.23 -2.03", "O -1.21 1.09 2.23 → -1.25 1.12 2.24", "O -2.97 -0.59 -0.63 → -2.97 -0.59 -0.62", "Ge 0.03 -1.99 2.28 → 0.06 -1.96 2.26", "O 0.93 -2.77 0.83 → 0.92 -2.78 0.82", "O 1.46 -0.61 -3.49 → 1.43 -0.60 -3.47", "O 0.91 -2.79 -2.03 → 0.92 -2.78 -2.05"]}, "run_times": ["r²SCAN single point, in the DFT code, 2 runs (97 atoms): 11 to 12 s each on 16 vCPUs (AMD EPYC).", "HSE06 single point, in the DFT code, 2 runs (97 atoms): 45 to 50 s each on 16 vCPUs (AMD EPYC).", "RPA+ single point on r²SCAN's orbitals, in the DFT code, 2 runs (97 atoms): 1,546 to 1,653 s each on 32 vCPUs (AMD EPYC).", "RPA+ single point on HSE06's orbitals, in the DFT code, 2 runs (97 atoms): 2,006 to 2,094 s each on 32 vCPUs (AMD EPYC).", "CCSD(T) within RPA+ single point on HSE06's orbitals, in the DFT code, 2 runs (97 atoms): 4,032 to 4,251 s each on 32 vCPUs (AMD EPYC)."]}